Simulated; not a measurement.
{"formula": "TiNiZnAl", "space_group": "F-43m", "property": "relaxed structure and formation energy", "method": {"name": "r²SCAN", "program": "dft", "known_error": "On alloys and other crystals with few anions or none in our tests, it missed measured formation enthalpies by 0.05 eV per atom and volumes by 1.5% on average. Its competing phases and elements may have used any of our builds. Put on one zero, their energies agreed within 0.13 meV per atom in nine of ten, but about one magnetic run in fifty ended in another state."}, "notes": ["A learned potential took the relaxation's first steps, and DFT finished it. No distortion of lower symmetry was looked for, except any that an order of spins or orbitals brings, so the crystal may be unstable against one.", "The hull is built from a list of measured and predicted phases of these elements, in the same method. Most of those were relaxed by a learned potential and then loosely by DFT, which in a few left the potential's cell as it was.", "In our tests the cohesive energies of 22 transition metals missed by 0.4 eV per atom on average, and a compound carries its elements' errors in proportion.", "The states at the Fermi level are averaged over about 0.1 eV.", "Our list of phases has no other structure of this formula, so none was compared."], "structure": {"cell": {"a": 5.993}, "sites": [["Ti", "4a", 0, 0, 0], ["Ni", "4c", 0.25, 0.25, 0.25], ["Zn", "4d", 0.75, 0.75, 0.75], ["Al", "4b", 0.5, 0.5, 0.5]], "relaxed_in": "r²SCAN", "before_relaxation": {"source": "a calculated one from the Open Quantum Materials Database", "space_group": "F-43m", "cell": {"a": 6.041}, "sites": [["Ti", "4a", 0, 0, 0], ["Ni", "4c", 0.25, 0.25, 0.25], ["Zn", "4d", 0.75, 0.75, 0.75], ["Al", "4b", 0.5, 0.5, 0.5]]}}, "values": {"formation_energy_eV_per_atom": -0.437, "energy_above_hull_meV_per_atom": 65, "cohesive_energy_eV_per_atom": 4.04, "band_gap_eV": 0.0, "states_at_fermi_level_per_eV_per_atom": 0.46, "unenhanced_sommerfeld_coefficient_mJ_per_K2_per_mol_of_atoms": 1.08, "density_g_per_cm3": 6.14, "volume_Å3_per_atom": 13.45, "magnetic_order": "none", "dimensions_of_bonding": 3, "is_polar": false, "nearest_neighbours_Å": {"Ni–Al": 2.59, "Ti–Ni": 2.59, "Ti–Zn": 2.59}, "neighbours": {"Ti": "4 Ni at 2.59 Å, 4 Zn at 2.59 Å and 6 Al at 3.00 Å", "Ni": "4 Ti at 2.59 Å, 4 Al at 2.59 Å and 6 Zn at 3.00 Å", "Zn": "4 Ti at 2.59 Å, 4 Al at 2.59 Å and 6 Ni at 3.00 Å", "Al": "4 Ni at 2.59 Å, 4 Zn at 2.59 Å and 6 Ti at 3.00 Å"}, "lowest_mixture_of_other_formulas": [{"formula": "TiZn2", "space_group": "P6_3/mmc", "share_of_atoms": 0.375, "formation_energy_eV_per_atom": -0.29, "structure_is_from": "the Materials Project"}, {"formula": "Ni2TiAl", "space_group": "Fm-3m", "share_of_atoms": 0.3, "formation_energy_eV_per_atom": -0.636, "structure_is_from": "the Materials Project"}, {"formula": "Ti6Ni7Al16", "space_group": "Fm-3m", "share_of_atoms": 0.242, "formation_energy_eV_per_atom": -0.604, "structure_is_from": "the Materials Project"}, {"formula": "NiAl", "space_group": "Pm-3m", "share_of_atoms": 0.083, "formation_energy_eV_per_atom": -0.676, "structure_is_from": "the Materials Project"}], "energy_above_that_mixture_meV_per_atom": 65}, "notes_on_the_results": {"notes": ["The formation energy is relative to ω-Ti (lower in r²SCAN than its usual form), ferromagnetic fcc Ni, hcp Zn and fcc Al.", "No lower state came from starting with parallel or opposed spins."]}, "run_times": {"relaxation_and_ground_state": ["The learned potential PET-OMat, first guess at the structure, which DFT may not use (4 atoms): 7 s on 4 vCPUs (Intel Xeon).", "r²SCAN single point, 8 runs: from 5 s (4 atoms, 6×6×6 k-mesh, spin-polarised) to 16 s (8 atoms, 432 k-points, spin-polarised, light settings) on 4 vCPUs (AMD EPYC), summing to 73 s.", "r²SCAN relaxation, 2 runs (4 atoms): 7 s (9×9×9 k-mesh, 5 steps) and 14 s (16×16×16 k-mesh, 4 steps) on 4 vCPUs (AMD EPYC).", "r²SCAN single point with band energies (4 atoms, 9×9×9 k-mesh, bands at 145 k-points): 15 s on 4 vCPUs (AMD EPYC).", "Together these used 7.7 vCPU-minutes."]}}